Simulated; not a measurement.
{"formula": "Mg4RhAu2", "space_group": "R-3m", "property": "relaxed structure and formation energy", "method": {"name": "r²SCAN", "program": "our DFT code", "known_error": "On alloys and other crystals with few anions or none in our tests, it missed measured formation enthalpies by 0.05 eV per atom and volumes by 1.5% on average. Its competing phases and elements may have used any of our builds. Put on one zero, their energies agreed within 0.13 meV per atom in nine of ten, but about one magnetic run in fifty ended in another state."}, "notes": ["A learned potential took the relaxation's first steps, and DFT finished it. No distortion of lower symmetry was looked for, except any that an order of spins or orbitals brings, so the crystal may be unstable against one.", "The values with spin–orbit coupling rest on a further run, with no atom moved. All the others leave it out. In our tests on six compounds, our DFT code and VASP differed by 0.01 eV per atom on average in the coupling's effect on the formation energy.", "The hull is built from a list of measured and predicted phases of these elements, in the same method. Most of those were relaxed by a learned potential and then loosely by DFT, which in a few left the potential's cell as it was.", "In our tests the cohesive energies of 22 transition metals missed by 0.4 eV per atom on average, and a compound carries its elements' errors in proportion.", "The states at the Fermi level are averaged over about 0.1 eV.", "A label such as Mg1 counts that element's sites, in the structure's order.", "The formation energy is relative to hcp Mg, fcc Rh and fcc Au.", "Our list of phases has no other structure of this formula, so none was compared."], "values": {"formation_energy_eV_per_atom": -0.552, "energy_above_hull_meV_per_atom": 5, "cohesive_energy_eV_per_atom": 3.28, "band_gap_eV": 0.0, "states_at_fermi_level_per_eV_per_atom": 0.38, "unenhanced_sommerfeld_coefficient_mJ_per_K2_per_mol_of_atoms": 0.89, "density_g_per_cm3": 7.73, "volume_Å3_per_atom": 18.23, "magnetic_order": "none", "formation_energy_with_spin_orbit_eV_per_atom": -0.567, "band_gap_with_spin_orbit_eV": 0.0, "states_at_fermi_level_with_spin_orbit_per_eV_per_atom": 0.38, "dimensions_of_bonding": 3, "is_polar": false, "nearest_neighbours_Å": {"Mg–Au": 2.72, "Mg–Rh": 2.75}, "neighbours": {"Mg1": "4 Au (1 at 2.76 and 3 at 2.77 Å), 1 Rh at 2.78 Å and 6 Mg (3 at 3.14 and 3 at 3.18 Å)", "Mg2": "4 Au (3 at 2.72 and 1 at 2.73 Å), 3 Rh at 2.75 Å and 6 Mg (3 at 3.18 and 3 at 3.20 Å)", "Rh": "8 Mg (6 at 2.75 and 2 at 2.78 Å) and 6 Au at 3.15 Å", "Au": "8 Mg at 2.72 to 2.77 Å and 3 Rh at 3.15 Å"}, "lowest_mixture_of_other_formulas": [{"formula": "Mg5Au3", "space_group": "I4/mcm", "share_of_atoms": 0.571, "formation_energy_eV_per_atom": -0.542, "structure_is_from": "Alexandria"}, {"formula": "Mg3Rh2Au", "space_group": "Cmmm", "share_of_atoms": 0.429, "formation_energy_eV_per_atom": -0.576, "structure_is_from": "Alexandria"}], "energy_above_that_mixture_meV_per_atom": 5}, "structure": {"cell": {"a": 4.481, "c": 22.013}, "sites": [["Mg", "6c", 0, 0, 0.1263], ["Mg", "6c", 0, 0, 0.376], ["Rh", "3a", 0, 0, 0], ["Au", "6c", 0, 0, 0.2518]], "relaxed_in": "r²SCAN", "before_relaxation": {"source": "a calculated one from the Alexandria database", "space_group": "R-3m", "cell": {"a": 4.532, "c": 22.154}, "sites": [["Mg", "6c", 0, 0, 0.1261], ["Mg", "6c", 0, 0, 0.3761], ["Rh", "3a", 0, 0, 0], ["Au", "6c", 0, 0, 0.2514]]}}, "notes_on_the_results": {"notes": ["No lower state came from starting with parallel or opposed spins."]}, "run_times": {"relaxation_and_ground_state": ["The learned potential PET-MAD, first guess at the structure, which DFT may not use (7 atoms): 11 s on 4 vCPUs (AMD EPYC).", "Our DFT code, r²SCAN single point, 7 runs: from 5 s (7 atoms, 256 k-points, light settings) to 16 s (14 atoms, 128 k-points, spin-polarised, light settings) on 4 vCPUs (AMD EPYC), summing to 73 s.", "Our DFT code, r²SCAN single point, 2 runs (14 atoms, 128 k-points, spin-polarised, light settings): 11 to 13 s each on 16 vCPUs (AMD EPYC).", "Our DFT code, r²SCAN relaxation (7 atoms, 338 k-points, 5 steps): 10 s on 4 vCPUs (AMD EPYC).", "Our DFT code, r²SCAN single point with band energies (7 atoms, 392 k-points, bands at 180 k-points): 12 s on 4 vCPUs (AMD EPYC).", "Our DFT code, r²SCAN single point with density of states (7 atoms, 196 k-points, 1,568-point k-mesh for the density of states): 10 s on 4 vCPUs (AMD EPYC).", "Our DFT code, r²SCAN+SOC single point with density of states (7 atoms, 196 k-points, 1,568-point k-mesh for the density of states): 19 s on 16 vCPUs (AMD EPYC).", "Together these used 19 vCPU-minutes."]}}